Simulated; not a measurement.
{"formula": "AcFeIO6", "space_group": "P312", "property": "effective masses", "method": {"name": "r²SCAN without spin–orbit coupling or phonons, as the bare bands' conductivity masses, averaged over each edge's carriers at 300 K", "program": "The DFT code and BoltzTraP2 26.3.1"}, "notes": ["A carrier's mass is the harmonic mean over directions.", "The distance to the next band is the least at one k-point, among the states within 0.1 eV of the edge.", "Spin–orbit coupling on its heavy atoms can change the masses markedly.", "The moments are held in their order, which a real crystal may have lost at 300 K. Another order, even of nearly the same energy, can halve or double a heavy mass.", "Values are capped at 50 mₑ. A heavier mass is only rough, and the interpolation's noise can make it far too light.", "The remaining notes are on the crystal's structure and ground state.", "r²SCAN can choose the wrong magnetic order, or give one to a crystal that really has none."], "caution": "Some of these results are doubtful; see the notes after them.", "values": {"electron_mass_mₑ": 3.5, "electron_masses_by_direction_mₑ": {"in the ab plane": 2.4, "along c": "over 50"}, "electron_density_of_states_mass_mₑ": 3.5, "effective_density_of_conduction_states_at_300_K_per_cm3": 1.7e+20, "distance_to_the_next_conduction_band_of_its_spin_eV": 0.26, "hole_mass_mₑ": 7.7, "hole_masses_by_direction_mₑ": {"in the ab plane": 5.2, "along c": "over 50"}, "hole_density_of_states_mass_mₑ": 10, "effective_density_of_valence_states_at_300_K_per_cm3": 8.5e+20, "distance_to_the_next_valence_band_of_its_spin_eV": 1.18}, "structure": {"cell": {"a": 5.306, "c": 5.357}, "sites": [["Fe", "1a", 0, 0, 0], ["Ac", "1d", "1/3", "2/3", 0.5], ["I", "1e", "2/3", "1/3", 0], ["O", "6l", 0.3436, 0.0474, 0.7939]], "relaxed_in": "r²SCAN", "starting_structure": "a calculated one from the Alexandria database"}, "ground_state": {"method": "r²SCAN", "program": "dft", "energy_above_hull_meV_per_atom": 65, "magnetic_order": "antiferromagnetic"}, "notes_on_the_results": {"notes": ["Electrons: 2.35 mₑ in the ab plane and 78 along c, with a harmonic mean of 3.47. Their density-of-states mass, with all bands and valleys, is 3.52 mₑ. At the edge's own wavevector, the next band of its spin lies 0.39 eV higher. Among the states within 0.1 eV of the edge, that vertical distance falls to about 0.26 eV.", "Holes: 5.19 mₑ in the ab plane and 430 along c, with a harmonic mean of 7.74. Their density-of-states mass, with all bands and valleys, is 10.4 mₑ. At the edge's own wavevector, the next band of its spin lies 1.25 eV lower. Among the states within 0.1 eV of the edge, that vertical distance falls to about 1.18 eV.", "The gap of these bands, 0.53 eV, is well under HSE06's, 1.15, but HSE06 can overstate the gaps of such compounds, so either may be the nearer.", "The real crystal may be a metal, without these band edges.", "The magnetic cell is twice as large as the crystal's primitive cell. That folds the bands, so the next band can be the same one, brought from another wavevector.", "The remaining notes are on the crystal's structure and ground state.", "Without a U, the gap in r²SCAN of a compound with moments on an open d shell can be several times too narrow."], "on_the_method": {"known_error": "We have no test on magnets or on bands as narrow as its electrons' and holes', whose masses depend strongly on the functional, and whose real carriers often hop as small polarons."}}, "run_times": {"this_property": ["r²SCAN single point with band energies, 5 runs (18 atoms, 500 k-points, spin-polarised): from 22 s (bands at 1 k-point) to 3.3 min (bands at 320 k-points) on 16 vCPUs, summing to 7.0 min.", "BoltzTraP2, band interpolation and Boltzmann transport (18 atoms, 8 bands, 199 irreducible k-points): 5 s on 4 vCPUs (Intel Xeon).", "Together these used 1.9 vCPU-hours."]}}